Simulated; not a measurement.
{"material": "amorphous Hf₄₇Zr₄₀Al₁₃ oxynitride with 28% N", "family": "amorphous high-κ oxides", "design": {"base": "Hf", "second": "Zr", "second_percent": 40, "third": "Al", "third_percent": 13, "fourth": null, "fourth_percent": 0, "nitrogen": 28}, "nominal_atomic_percent": {"Al": 4.82, "Hf": 17.42, "N": 17.62, "O": 45.31, "Zr": 14.83}, "method": "The learned potential PET-MAD-S 1.6 cooled 6 melts of about 99 atoms (starting temperature 4300 to 4500 K) at 96 to 280 K/ps, with its pressure corrected to DFT's, to 45% of their starting temperature, and then to 300 K in a few ps. r²SCAN+rVV10 then relaxed each glass's atoms and volume at 0 K. Springs kept the hot anions from pairing. So fast a quench leaves more disorder than a real glass has, and the composition may really crystallise or unmix. VASP then calculated the cells in r²SCAN+rVV10 at one k-point, without spin. A cell counts as relaxed if no force is over 0.15 eV/Å. A learned potential proposes how the ions follow a strain or a field, and directions in which it slides are pinned. That can leave one cell's modulus a fifth too high. The moduli are Voigt's averages, an upper bound. Neighbours are counted within 1.32 times the cation's usual distance to its three nearest anions, and their means are over the cations. The mean bond length averages each kind of bond's median. The formation energy is from the elements' crystals and molecules, whose runs had their own cutoff and k-meshes, with no correction. The electrons' responses are plain r²SCAN's. The spectrum is of independent electrons on a finer mesh, with the empty bands raised by HSE06's shift. Tauc's line is fitted where α is 30,000 to 200,000 per cm, and no gap is given where it ends well below the cells' lowest transitions. The index is at 633 nm, from ε∞ in a finite field, with that spectrum's dispersion.", "check_against_measurements": {"summary": "Against measurements on dense films and bulk glasses of oxides and oxynitrides, this method's mean error, and its root-mean-square error in a change, were: density 1% low and 5% (45 cases); Young's modulus 18% low and 21% (29 cases); index 1% high and 3% (34 cases); dielectric constant κ 3% low and 37% (76 cases); Tauc gap 13% low and 23% (31 cases, and 1 with no value). Over amorphous materials of all sorts, they were 1% high and 2% for 50 bond lengths, and 1% high and 13% for 53 coordination numbers. No formation energy or thermal conductivity was compared.", "properties": {"density": {"bar": "met", "least_change_taken_as_resolved": "12%"}, "Young's modulus": {"bar": "missed, with an error in a change of 21% (23% among films), against a bar of 11% and 64% for predicting no change", "least_change_taken_as_resolved": "26%"}, "refractive index": {"bar": "missed, with an error in a change of 4.1% among films, against a bar of 3.5% and 19% for predicting no change", "least_change_taken_as_resolved": "7%"}, "dielectric constant κ": {"bar": "missed, with an error in a change of 37% (45% among films), against a bar of 15% and 90% for predicting no change", "least_change_taken_as_resolved": "57%"}, "Tauc gap": {"bar": "missed, with an error in a change of 23%, against a bar of 9% and 39% for predicting no change", "least_change_taken_as_resolved": "26%"}, "mean bond length": {"bar": "missed, with an error in a change of 2.7% among films, against a bar of 2% and 22% for predicting no change", "least_change_taken_as_resolved": "4%"}, "mean coordination number": {"bar": "missed, with an error in a change of 13% (15% among films), against a bar of 10% and 69% for predicting no change", "least_change_taken_as_resolved": "17%"}}}, "known_limit": "In the comparison with measurements, five of nine films with much La or Zr had a calculated κ of 1.6 to 1.8 times the measured one, though two of LaLuO₃ had a third too little. So a rise in κ that comes from adding either may not be real.", "density_g_per_cm3": {"mean": 7.313, "standard_error": 0.045, "cells": 6}, "youngs_modulus_gpa": {"mean": 149.995, "standard_error": 6.825, "cells": 5}, "refractive_index": {"mean": 2.298, "standard_error": 0.009, "cells": 4}, "static_dielectric_constant": {"mean": 21.692, "standard_error": 0.858, "cells": 4}, "tauc_gap_ev": {"mean": 3.652, "standard_error": 0.06, "cells": 4}, "mean_coordination": {"mean": 5.864, "standard_error": 0.021, "cells": 6}, "mean_bond_length_angstrom": {"mean": 2.105, "standard_error": 0.006, "cells": 6}, "formation_energy_ev_per_atom": {"mean": -3.035, "standard_error": 0.007, "cells": 6}, "reuss_lower_bound_on_youngs_modulus_gpa": 129.852, "neighbours": {"Al": {"N": {"number": 0.793, "median_distance_angstrom": 1.852}, "O": {"number": 3.655, "median_distance_angstrom": 1.82}}, "Hf": {"N": {"number": 1.933, "median_distance_angstrom": 2.11}, "O": {"number": 4.077, "median_distance_angstrom": 2.123}}, "N": {"Al": {"number": 0.219, "median_distance_angstrom": 1.852}, "Hf": {"number": 1.914, "median_distance_angstrom": 2.11}, "Zr": {"number": 1.686, "median_distance_angstrom": 2.164}}, "O": {"Al": {"number": 0.393, "median_distance_angstrom": 1.82}, "Hf": {"number": 1.57, "median_distance_angstrom": 2.123}, "Zr": {"number": 1.352, "median_distance_angstrom": 2.151}}, "Zr": {"N": {"number": 2.011, "median_distance_angstrom": 2.164}, "O": {"number": 4.148, "median_distance_angstrom": 2.151}}}, "spectrum": {"note": "Near and below the gap it includes the defect states that so fast a quench leaves.", "photon_energy_ev": [2.7, 3.2, 3.7, 4.2, 4.7, 5.2, 5.7, 6.2, 6.7], "epsilon_2": [0.0, 0.0, 0.05, 0.502, 1.583, 2.716, 3.897, 4.63, 5.185]}, "notes_on_the_results": {"remarks": ["1 of the 6 melts showed Bragg peaks at first, and ended amorphous only when cooled again, faster.", "Cell 4 gave no elastic constants. They came out unstable, which this method's noise can cause.", "HSE06's highest filled and lowest empty levels at Γ, which may be a defect's, lie 3.75, 3.34, 3.87, 3.80 eV apart in the cells. It puts the six levels on each side of the gap 0.88 eV further apart, on average, than r²SCAN does.", "Tauc's line is fitted to the cells' mean r²SCAN spectrum of independent electrons, raised by that much, where α is 30,000 to 200,000 cm⁻¹. α first reaches 10,000 cm⁻¹ at 3.85 eV and 100,000 cm⁻¹ at 4.55 eV.", "The cells' own indices are 2.302, 2.319, 2.276, 2.296, and those cells' mean density is 7.338 g/cm³."]}, "run_times": ["melt and quench on the learned potential PET-MAD-S 1.6 (with VASP's single points, to correct its pressure), 6 runs (97 to 105 atoms): 6,591 to 9,249 s each on 4 vCPUs (AMD EPYC).", "r²SCAN+rVV10 relaxation in VASP, 6 runs (97 to 105 atoms): 245 to 802 s each on 16 vCPUs (AMD EPYC, Intel Xeon).", "r²SCAN response to a field in VASP, 4 runs (97 to 100 atoms): 1,954 to 2,333 s each on 16 vCPUs (AMD EPYC).", "r²SCAN+rVV10 force constants in VASP, 4 runs (97 to 100 atoms): 420 to 1,228 s each on 16 vCPUs (AMD EPYC, Intel Xeon).", "r²SCAN+rVV10 elastic constants in VASP, 5 runs (97 to 105 atoms): 686 to 2,746 s each on 16 vCPUs (AMD EPYC, Intel Xeon).", "HSE06 levels in VASP, 4 runs (97 to 100 atoms): 179 to 328 s each on 16 vCPUs (AMD EPYC, Intel Xeon).", "r²SCAN optical spectrum in VASP, 4 runs (97 to 100 atoms): 435 to 970 s each on 16 vCPUs (AMD EPYC, Intel Xeon).", "r²SCAN+rVV10 elastic constants in VASP, with no result: 997 s on 16 vCPUs (Intel Xeon)."]}